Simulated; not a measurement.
{"reaction": "[VOF₃(H₂O)]⁻ + F⁻ ⇌ [VOF₄(H₂O)]²⁻", "what": "Binding of F⁻, to give V(IV) with 4 × fluoride, at a net charge of −2", "ligand": {"name": "fluoride", "as_a_neutral_molecule": "HF", "SMILES_without_its_movable_protons,_and_with_its_donors_numbered": "[F-:1]"}, "about": "An equilibrium in water at 25 °C and infinite dilution, of the sort that decides what wet etches, cleans and polishes dissolve and keep in solution. A complex here has one central atom, and is given in its lowest form found, with whatever number of bound waters that has. Ions and ligands are crossed to fill series, so many of these species would really precipitate, polymerise or react further, or form too slowly to be seen, and none of that is considered.", "series": ["Binding of F⁻, to give M(IV) with 4 × fluoride, at a net charge of −2", "Binding of L, with a charge of −1, to give V(IV) with 4 × L, at a net charge of −2", "Binding of F⁻, to give V(IV) with n × fluoride, at a net charge of +2 − n"], "method": {"solvent": "There are two models of the water, both inside a continuum. The fuller one gives each solute 12 explicit outer waters, beyond any that are bound to its centre. The other has no outer waters. The continuum has no hydrogen bonds, and hydrates small or highly charged ions too weakly, so without outer waters a reaction that neutralises charge is often too favourable by many powers of ten.", "structures": "The learned potential OrbMol-v2, with a cheap continuum and corrections from DFT, searched the number of bound waters, the donors, the protons' places, the shape and the conformation. The lowest forms were then relaxed in B3LYP-D4 by PySCF, in C-PCM water with SMD's radii, with def2-SVP on H to F, def2-TZVP on heavier atoms (less the main groups' f functions), and diffuse functions on N, chalcogens and halogens. They were ranked by their free energy in ωB97M-V, the main method, less 8 kJ/mol for each bound water, which is our estimate of its gain from outer waters. The lowest was given outer waters, as were any close second and any likely form with one or two more bound waters, which may last only among outer ones. The lowest of those was then taken, by that method and the potential's vibrations, or by DFT's own where those were in doubt. It's used in every method. The model with no outer waters uses the form from which that cluster was begun, which needn't be its own lowest. Except under its clusters, a species is described below as it is with no outer waters.", "outer_waters": "The learned potential searched about 250 arrangements of the outer waters on that form, and B3LYP-D4 relaxed the whole of the likeliest cluster in which the solute keeps its protons and ligands. Its vibrations are from one-sided differences of DFT's forces, less the potential's estimate of their anharmonic error. A solute X has the chemical potential of X(H₂O)₁₂, less that of (H₂O)₁₂ at a twelfth of the liquid's concentration. One minimum so stands for the liquid's many arrangements. Bound waters may come off as it relaxes, which leaves more than 12 outer ones, and those further ones are subtracted at water's own chemical potential. The solute's conformation isn't searched again among the waters, so it may keep an inner hydrogen bond that they would really open. A free ligand, or an ion with only water's ligands, usually has the mean of two or three independent searches. Any CCSD(T) value with outer waters is ωB97M-V's, plus what CCSD(T) changes in the reaction without them, in which each proton is for this counted as H₃O⁺ less H₂O. There is none if a species has another form among the waters.", "free_energies": "All methods share the terms for nuclear motion: a rigid rotor with B3LYP-D4's unscaled harmonic vibrations, from differences of its forces, with Grimme's free-rotor entropy for modes under about 100 cm⁻¹. Small imaginary wavenumbers, which waters' nearly free turns often give, count as real. The terms include the spin's multiplicity and the symmetry number, which for a complex and its clusters is that of its donors on the nearest ideal polyhedron, halved if it's chiral and its ligand isn't. A linear complex has the whole molecule's, if that is larger. Other forms, conformers and orbital degeneracy aren't counted. Solutes are at 1 mol/L, and water is the pure liquid.", "stand_ins": "So it searched again, with a closed-shell element standing in for the centre, for the forms and outer waters of [VOF₃(H₂O)]⁻, and for the forms and outer waters of [VOF₄]²⁻. DFT relaxed both results with the real element, and the second was taken if it was clearly lower or a new form.", "energies": "Final energies are single points by PySCF, in the def2-TZVPD basis with density fitting, in SMD's continuum of water at 25 °C, with SMD18's radii for Br and I and at least 2 Å for each metal. Elements past Kr have def2's scalar-relativistic core potentials, and there is no other relativity, no spin–orbit coupling and no counterpoise correction. The second continuum is C-PCM, with 1.2 times the van der Waals radii (1.32 Å for H, and at least 2.4 Å for metals) and no surface tensions. The values in a vacuum are on the same structures. There most ions with two or more negative charges don't bind their last electrons, which only the basis holds in. Open shells are unrestricted. Several fillings of the centre's open shell were tried where its levels lie close.", "water": "With outer waters, a water molecule's chemical potential is the step from (H₂O)₁₂ to (H₂O)₁₃, by the means of about 16 searches of each. Without them, it's that of one molecule in the continuum, at 55.34 mol/L.", "properties": "Charges, spins and Wiberg's bond orders are of ωB97M-V's orbitals in SMD, in intrinsic atomic orbitals that are built on the free atoms' Hartree–Fock orbitals. The frontier levels are that calculation's too, where the lowest empty one is often a diffuse state, and the dipole is about the centre of mass.", "tests": "Of 464 species that were searched again with twice the starts, 13 came out over 14 kJ/mol lower with outer waters, which is 2.5 powers of ten in a constant, and 13 as much higher. The largest fall was 25 kJ/mol. Of 925 searches of outer waters on ions that had several, 1 ended over 25 kJ/mol above their middle one, or the lower of two. Such a stray is left out, but wouldn't be noticed in a complex with a ligand, which nearly always has only one. In 189 reactions with no outer waters, ωB97M-V/def2-QZVPPD was 2.9 kJ/mol from the main method on average (4.2% of their free energies' mean size). In 189 reactions with no outer waters, ωB97M-V by Psi4 was 0.9 kJ/mol from the main method on average (1.3% of their free energies' mean size).", "runs": "The runs below include those on rival forms, whose warnings needn't apply to the forms that are used."}, "results": [{"model": "with 12 outer waters", "equation": "[VOF₃(H₂O)]⁻ + F⁻ ⇌ [VOF₄(H₂O)]²⁻", "known_error": "Against 553 binding constants that were measured, or follow from measured constants, ωB97M-V's values with 12 outer waters were 2.5 powers of ten off on average (50% of their mean size), with a mean error of +1.8. The other methods' average misses were: PBE0-D3(BJ) 3.3, r²SCAN-D4 2.9, CCSD(T) 2.5 (on 131). Between like-charged cases that differ only in the ion or the ligand, the 2741 changes were off by 67% of their measured mean size, and 92% of the 1754 of a power of ten or more had the right sign. Within one oxidation state, the 2708 changes were off by 67% of their measured mean size, and 92% of the 1736 of a power of ten or more had the right sign. The check of ωB97M-V, whose marks were 2 powers of ten, 50% and 85%, was missed. For the 270 with a ligand that we class, like this one, as binding by one donor, the mean error was +0.3, with a standard deviation of 1.9. For the 12 with this case's charges, the mean error was −0.8, with a standard deviation of 2.0. For the 6 with this ion, the mean error was +0.5, with a standard deviation of 1.4. For the 44 with this ligand, the mean error was +0.1, with a standard deviation of 1.5.", "scatter": "Independent searches of one solute's outer waters scatter by about 6 kJ/mol, which here is a standard deviation of about 1.5 in the value.", "log₁₀ K of binding": {"ωB97M-V": 3.0, "PBE0-D3(BJ)": 0.1, "r²SCAN-D4": 2.1}, "agreement": "The 3 methods agree in sign, and span 2.9, or 97% of ωB97M-V's value. They share the structures and the model of the water, whose errors aren't in that spread."}, {"model": "with no outer waters", "equation": "[VOF₃(H₂O)]⁻ + F⁻ ⇌ [VOF₄]²⁻ + H₂O", "known_error": "Against 553 binding constants that were measured, or follow from measured constants, ωB97M-V's values with no outer waters were 9.3 powers of ten off on average (185% of their mean size), with a mean error of +9.3. The other methods' average misses were: PBE0-D3(BJ) 10.0, r²SCAN-D4 10.1, LC-ωPBE-D3(BJ) 10.4, CCSD(T) 9.1 (on 188). Between like-charged cases that differ only in the ion or the ligand, the 2741 changes were off by 121% of their measured mean size, and 93% of the 1754 of a power of ten or more had the right sign. Within one oxidation state, the 2708 changes were off by 120% of their measured mean size, and 93% of the 1736 of a power of ten or more had the right sign. The check of ωB97M-V, whose marks were 2 powers of ten, 50% and 85%, was missed. For the 270 with a ligand that we class, like this one, as binding by one donor, the mean error was +6.9, with a standard deviation of 5.1. For the 12 with this case's charges, the mean error was +3.5, with a standard deviation of 5.4. For the 6 with this ion, the mean error was +13.8, with a standard deviation of 3.5. For the 44 with this ligand, the mean error was +14.4, with a standard deviation of 3.7.", "log₁₀ K of binding": {"ωB97M-V": 11.5, "PBE0-D3(BJ)": 11.4, "r²SCAN-D4": 12.3, "LC-ωPBE-D3(BJ)": 10.8}, "agreement": "The 4 methods agree in sign, and span 1.5, or 13% of ωB97M-V's value. They share the structures and the model of the water, whose errors aren't in that spread.", "in_another_continuum": {"ωB97M-V in C-PCM": 10.8}}], "free_energy's_parts_kJ_per_mol": {"ωB97M-V energy in a vacuum": 178.2, "ωB97M-V SMD solvation": -245.7, "B3LYP-D4 nuclear motion, with spin and symmetry": 2.0, "total with no outer waters": -65.5, "ωB97M-V change to the model with outer waters": 48.2, "total with 12 outer waters": -17.3}, "species": [{"species": "[VOF₃(H₂O)]⁻", "spin": "doublet", "spins_tried": ["doublet"], "ωB97M-V_⟨S²⟩": 0.76, "coordination_number": 5, "shape": "distorted trigonal bipyramidal", "opposite_each_other": ["F and H₂O"], "bonds_to_the_centre": [{"donor": "F", "B3LYP-D4_lengths_Å": [1.872, 1.872, 1.881], "ωB97M-V_bond_orders": [0.52, 0.52, 0.52]}, {"donor": "O", "B3LYP-D4_lengths_Å": [1.604], "ωB97M-V_bond_orders": [1.91]}, {"donor": "H₂O", "B3LYP-D4_lengths_Å": [2.119], "ωB97M-V_bond_orders": [0.28]}], "ωB97M-V_charges_e": {"V": 1.51, "F, on average": -0.67, "O": -0.67, "H₂O": 0.16}, "ωB97M-V_spin_on_the_centre": 1.05, "most_positive_proton": {"on": "O", "ωB97M-V_charge_e": 0.436, "B3LYP-D4_bond_length_Å": 0.972}, "ωB97M-V_levels_eV": {"highest filled": -9.103, "lowest empty": 0.794}, "ωB97M-V_dipole_D": 9.08, "ωB97M-V_SMD_solvation_energy_kJ_per_mol": -308.6, "B3LYP-D4_zero_point_energy_kJ_per_mol": 87.5, "symmetry_number": 1, "searched": {"relaxations by the learned potential": 352, "constitutions ranked by DFT": 13, "forms that DFT began to relax": 18}, "other_forms": [{"form": "[VOF₃(H₂O)₂]⁻", "spin": "doublet", "shape": "octahedral", "donors": {"F": 3, "H₂O": 2, "O": 1}, "free_energy_above_it_with_no_outer_waters_kJ_per_mol": {"ωB97M-V": 11.8, "PBE0-D3(BJ)": 17.9, "r²SCAN-D4": 11.8, "LC-ωPBE-D3(BJ)": 16.9}}], "forms_compared_with_outer_waters": {"about": "Each is from its own search, and as DFT left it. Their free energies are by ωB97M-V and the learned potential's vibrations, and are unsure by about 10 kJ/mol. ", "forms": [{"form": "[VOF₃(H₂O)]⁻", "spin": "doublet", "shape": "square pyramidal", "donors": {"F": 3, "O": 1, "H₂O": 1}, "free_energy_kJ_per_mol": 0}, {"form": "[VOF₃(H₂O)₂]⁻", "spin": "doublet", "shape": "octahedral", "donors": {"F": 3, "H₂O": 2, "O": 1}, "free_energy_kJ_per_mol": 12}]}, "its_clusters_with_outer_waters": [{"hydrogen_bonds_given_to_the_outer_waters": 2, "hydrogen_bonds_taken_from_them": 6, "ωB97M-V_charge_on_them_e": -0.14, "B3LYP-D4_bonds_to_the_centre_Å": {"F": [1.873, 1.895, 1.895], "O": [1.607], "H₂O": [2.036]}, "ωB97M-V_chemical_potential_less_that_with_no_outer_waters_kJ_per_mol": -14.9}]}, {"species": "F⁻", "spin": "singlet", "ωB97M-V_most_negative_donor's_charge_e": -1.0, "ωB97M-V_levels_eV": {"highest filled": -10.196, "lowest empty": 3.901}, "ωB97M-V_dipole_D": 0.0, "ωB97M-V_SMD_solvation_energy_kJ_per_mol": -358.7, "B3LYP-D4_zero_point_energy_kJ_per_mol": 0.0, "symmetry_number": 1, "its_clusters_with_outer_waters": [{"hydrogen_bonds_given_to_the_outer_waters": 0, "hydrogen_bonds_taken_from_them": 5, "ωB97M-V_charge_on_them_e": -0.36, "ωB97M-V_chemical_potential_less_that_with_no_outer_waters_kJ_per_mol": -73.5}, {"hydrogen_bonds_given_to_the_outer_waters": 0, "hydrogen_bonds_taken_from_them": 4, "ωB97M-V_charge_on_them_e": -0.35, "ωB97M-V_chemical_potential_less_that_with_no_outer_waters_kJ_per_mol": -68.4}, {"hydrogen_bonds_given_to_the_outer_waters": 0, "hydrogen_bonds_taken_from_them": 4, "ωB97M-V_charge_on_them_e": -0.33, "ωB97M-V_chemical_potential_less_that_with_no_outer_waters_kJ_per_mol": -70.5}]}, {"species": "[VOF₄]²⁻", "spin": "doublet", "spins_tried": ["doublet"], "ωB97M-V_⟨S²⟩": 0.759, "coordination_number": 5, "shape": "distorted square pyramidal", "bonds_to_the_centre": [{"donor": "F", "B3LYP-D4_lengths_Å": [1.904, 1.905, 1.907, 1.908], "ωB97M-V_bond_orders": [0.47, 0.47, 0.47, 0.47]}, {"donor": "O", "B3LYP-D4_lengths_Å": [1.615], "ωB97M-V_bond_orders": [1.85]}], "ωB97M-V_charges_e": {"V": 1.53, "F, on average": -0.7, "O": -0.73}, "ωB97M-V_spin_on_the_centre": 1.04, "ωB97M-V_levels_eV": {"highest filled": -8.587, "lowest empty": 1.032}, "ωB97M-V_dipole_D": 0.42, "ωB97M-V_SMD_solvation_energy_kJ_per_mol": -882.2, "B3LYP-D4_zero_point_energy_kJ_per_mol": 27.1, "symmetry_number": 4, "searched": {"relaxations by the learned potential": 352, "constitutions ranked by DFT": 6, "forms that DFT began to relax": 15}, "B3LYP-D4_harmonic_wavenumbers_cm⁻¹": "53 216 222 234 284 295 298 404 508 512 517 980", "B3LYP-D4_atoms_Å": "V 0.000 0.000 0.000; F -0.275 -1.776 -0.638; F -0.787 1.649 0.547; F -0.489 0.538 -1.760; F -0.631 -0.671 1.667; O 1.598 0.191 0.134", "forms_compared_with_outer_waters": {"about": "Each is from its own search, and as DFT left it. Their free energies are by ωB97M-V and the learned potential's vibrations, and are unsure by about 10 kJ/mol. ", "forms": [{"form": "[VOF₄(H₂O)]²⁻", "spin": "doublet", "shape": "octahedral", "donors": {"F": 4, "O": 1, "H₂O": 1}, "free_energy_kJ_per_mol": 0}, {"form": "[VOF₄]²⁻", "spin": "doublet", "shape": "trigonal bipyramidal", "donors": {"F": 4, "O": 1}, "free_energy_kJ_per_mol": 5}]}, "its_clusters_with_outer_waters": [{"its_form_in_this_cluster": {"form": "[VOF₄(H₂O)]²⁻", "spin": "doublet", "shape": "octahedral", "donors": {"F": 4, "O": 1, "H₂O": 1}}, "hydrogen_bonds_given_to_the_outer_waters": 2, "hydrogen_bonds_taken_from_them": 9, "ωB97M-V_charge_on_them_e": -0.41, "B3LYP-D4_bonds_to_the_centre_Å": {"F": [1.939, 1.943, 1.944, 1.944], "O": [1.6], "H₂O": [2.433]}, "ωB97M-V_chemical_potential_less_that_with_no_outer_waters_kJ_per_mol": -46.5}], "the_first_cluster's_B3LYP-D4_atoms_Å": "V 0.000 0.000 0.000; F 0.900 0.565 -1.628; F -1.098 0.089 1.602; F 1.441 0.841 0.995; F -1.612 -0.190 -1.062; O 0.473 -1.526 0.073; O -0.750 2.313 -0.089; H -0.570 2.667 -0.989; H -0.322 2.952 0.536; O -2.335 3.954 2.864; H -2.916 4.589 3.309; H -2.838 3.614 2.082; O -1.169 1.580 3.864; H -1.167 1.032 3.048; H -1.623 2.410 3.601; O -4.288 -0.592 -0.899; H -4.578 0.279 -1.244; H -3.310 -0.552 -0.984; O -3.795 0.226 1.731; H -4.100 -0.155 0.877; H -2.822 0.084 1.714; O 0.206 4.163 1.706; H -0.657 4.242 2.168; H 0.745 3.594 2.303; O -3.364 2.730 0.637; H -3.599 1.876 1.079; H -2.440 2.575 0.314; O -2.381 1.295 -3.187; H -3.204 1.682 -2.819; H -2.064 0.713 -2.460; O 1.479 2.238 3.287; H 1.536 1.676 2.481; H 0.592 2.011 3.650; O -4.632 2.111 -1.720; H -5.403 2.663 -1.919; H -4.251 2.461 -0.875; O -0.124 2.835 -2.756; H 0.436 2.068 -2.518; H -0.969 2.407 -3.035; O 3.945 0.180 0.287; H 4.519 0.807 0.749; H 3.031 0.441 0.546; O 0.198 -0.577 -3.980; H 0.452 -0.191 -3.112; H -0.654 -0.160 -4.179"}], "run_times": ["a search by a learned potential (OrbMol-v2, with a cheap continuum), with single points and forces by B3LYP-D4 in C-PCM water in PySCF, 2 runs (9 to 11 atoms): 123 to 176 s each on 8 vCPUs (AMD EPYC).", "relaxation of the likeliest forms by B3LYP-D4 in C-PCM water, in PySCF, 4 runs (9 to 11 atoms): 195 to 440 s each on 8 vCPUs (AMD EPYC, Intel Xeon).", "a search by a learned potential (OrbMol-v2, with a cheap continuum and a closed-shell stand-in for the centre), with single points and forces by B3LYP-D4 in C-PCM water in PySCF, 2 runs (9 to 11 atoms): 89 to 143 s each on 8 vCPUs (AMD EPYC).", "a search by a learned potential (OrbMol-v2, with a cheap continuum), with single points by B3LYP-D4 in C-PCM water in PySCF (3 atoms): 18 s on 8 vCPUs (AMD EPYC).", "relaxation of the likeliest forms by B3LYP-D4 in C-PCM water, in PySCF (3 atoms): 17 s on 4 vCPUs (AMD EPYC).", "vibrations by B3LYP-D4 in C-PCM water, in PySCF, 3 runs (3 to 8 atoms): 5 to 155 s each on 4 vCPUs (AMD EPYC).", "def2-TZVPD single points in PySCF, in four functionals in SMD water, and in ωB97M-V also in C-PCM and a vacuum, 12 runs (1 to 11 atoms): 8 to 446 s each on 4 vCPUs (AMD EPYC, Intel Xeon).", "vibrations by B3LYP-D4 in C-PCM water, in PySCF (11 atoms): 174 s on 16 vCPUs (Intel Xeon).", "a search of outer waters by a learned potential (OrbMol-v2, with a cheap continuum), 7 runs (37 to 47 atoms): 409 to 928 s each on 32 vCPUs (AMD EPYC, Intel Xeon).", "relaxation with outer waters by B3LYP-D4 in C-PCM water, in PySCF, 11 runs (37 to 47 atoms): 219 to 1,800 s each on 16 vCPUs (AMD EPYC, Intel Xeon).", "a search of outer waters by a learned potential (OrbMol-v2, with a cheap continuum), with a closed-shell stand-in for the centre, 4 runs (42 to 47 atoms): 628 to 2,033 s each on 32 vCPUs (AMD EPYC, Intel Xeon).", "def2-TZVPD single points in PySCF, in three functionals in SMD water, 4 runs (42 to 47 atoms): 1,107 to 1,406 s each on 16 vCPUs (AMD EPYC).", "vibrations with outer waters by B3LYP-D4 in C-PCM water, in PySCF, 7 runs (37 to 45 atoms): 590 to 2,147 s each on 32 vCPUs (AMD EPYC, Intel Xeon).", "single point by B3LYP-D4 in C-PCM water, in PySCF (1 atoms): 10 s on 4 vCPUs (AMD EPYC).", "def2-TZVPD single points in PySCF, in three functionals in SMD water, 3 runs (37 atoms): 510 to 528 s each on 8 vCPUs (AMD EPYC).", "a search for forms with more bound waters by a learned potential (OrbMol-v2, with a cheap continuum), with single points by B3LYP-D4 in C-PCM water in PySCF (9 atoms): 43 s on 8 vCPUs (AMD EPYC)."]}